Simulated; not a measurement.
{"formula": "Mo4P3", "space_group": "Pnma", "property": "plasma frequency and Fermi velocity", "method": {"name": "r²SCAN", "program": "The DFT code and BoltzTraP2 26.3.1", "known_error": "In our tests on 28 metals, its plasma frequencies missed the measured ones by 13% in the median and were mostly too high, most of all in the magnets Fe and FeSn, at 1.7 and 2.6 times the measured."}, "notes": ["BoltzTraP2 interpolated the bands from 366 irreducible k-points. The sums over the Fermi surface are at 300 K, without spin–orbit coupling. The plasma frequency is Drude's, unscreened. All electrons are taken to have one mean free path λ, which isn't calculated. Correlations that make electrons heavier are left out."], "structure": {"cell": {"a": 12.444, "b": 3.169, "c": 20.389}, "sites": [["Mo", "4c", 0.0086, 0.25, 0.1721], ["Mo", "4c", 0.0951, 0.25, 0.5338], ["Mo", "4c", 0.1198, 0.25, 0.3107], ["Mo", "4c", 0.1961, 0.25, 0.7728], ["Mo", "4c", 0.2981, 0.25, 0.6134], ["Mo", "4c", 0.2976, 0.25, 0.9152], ["Mo", "4c", 0.3841, 0.25, 0.1464], ["Mo", "4c", 0.401, 0.25, 0.4725], ["P", "4c", 0.0175, 0.25, 0.7253], ["P", "4c", 0.0415, 0.25, 0.4196], ["P", "4c", 0.1988, 0.25, 0.2046], ["P", "4c", 0.2462, 0.25, 0.0275], ["P", "4c", 0.32, 0.25, 0.3628], ["P", "4c", 0.4824, 0.25, 0.581]], "relaxed_in": "r²SCAN", "starting_structure": "a measured one from the Crystallography Open Database"}, "values": {"plasma_frequency_eV": 2.58, "rms_fermi_velocity_1e5_m_per_s": 2.7, "resistivity_times_mean_free_path_1e-16_ohm_m2": 23.7, "lowest_plasma_frequency_eV": 1.13, "highest_plasma_frequency_eV": 4.14, "resistivity_times_mean_free_path_along_best_axis_1e-16_ohm_m2": 10.7, "resistivity_times_mean_free_path_along_worst_axis_1e-16_ohm_m2": 65.2}, "ground_state": {"method": "r²SCAN", "program": "dft", "energy_above_hull_meV_per_atom": 23, "magnetic_order": "none"}, "notes_on_the_results": {"notes": ["The plasma frequency is 4.14 eV along b, 1.26 along a and 1.13 along c, with a root mean square of 2.58. On their own k-mesh, these sums have 0.50 states per eV and atom at the Fermi level.", "The resistivity times λ is 10.7 × 10⁻¹⁶ Ω m² along b, 56.0 along a and 65.2 along c, with a harmonic mean of 23.7."]}, "run_times": {"this_property": ["r²SCAN single point with band energies, 7 runs (56 atoms, 72 k-points): from 36 s (bands at 28 k-points) to 5.7 min (bands at 320 k-points) on 16 vCPUs (AMD EPYC), summing to 23 min.", "BoltzTraP2, band interpolation and Boltzmann transport, 4 runs (56 atoms, 30 bands): from 4 s (28 irreducible k-points) to 6 s (366 irreducible k-points) on 4 vCPUs (AMD EPYC), summing to 20 s.", "Together these used 6.2 vCPU-hours."]}}